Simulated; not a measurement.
{"formula": "FeGe", "space_group": "P2_13", "property": "sound speeds, the Debye temperature, and rough estimates of the thermal conductivity", "method": {"name": "Christoffel's equation for sound, starting from the crystal as relaxed in revTPSS", "program": "VASP 6.6.1", "in_general": "The elastic constants, from strained cells in the ground state's own method, give the speeds and the Debye temperature. Cahill's model gives the conductivity of a glass, and Slack's formula a rough one for the crystal, with no scattering calculated and the anharmonicity guessed from Poisson's ratio. In our test on 51 measured crystals, with r²SCAN's elastic constants, Slack's was typically off by a factor of 2.6, either way. The ground state's own program gives the stresses. Our own scripts fit the elastic constants to them, and apply the published formulas."}, "structure": {"cell": {"a": 4.593}, "sites": [["Fe", "4a", 0.1124, 0.1124, 0.1124], ["Ge", "4a", 0.4073, 0.4073, 0.4073]], "relaxed_in": "revTPSS", "starting_structure": "a measured one from the Crystallography Open Database"}, "values": {"longitudinal_sound_speed_of_a_polycrystal_in_km/s": null, "shear_sound_speed_of_a_polycrystal_in_km/s": null, "Debye_mean_of_the_sound_speeds_in_km/s": null, "highest_sound_speed_in_any_direction_in_km/s": null, "lowest_sound_speed_in_any_direction_in_km/s": null, "acoustic_impedance_of_a_polycrystal_in_MRayl": null, "Debye_temperature_from_the_elastic_constants_in_K": null, "least_lattice_thermal_conductivity_at_300_K_by_Cahill's_model_in_W/(m_K)": null, "lattice_thermal_conductivity_at_300_K_by_Slack's_formula_in_W/(m_K)": null}, "notes_on_the_results": {"notes": ["Sound, from the elastic constants by VASP's revTPSS: not settled, since a strained cell's calculation failed."]}, "run_times": {"this_calculation": ["The learned potential PET-OMat, finite-difference Hessian to precondition DFT's relaxation (8 atoms): 13 s on 4 vCPUs (Intel Xeon).", "VASP, revTPSS relaxation in a fixed cell for the elastic constants, unfinished (8 atoms, 15×15×15 k-mesh, spin-polarised): 5.0 h on 32 vCPUs (AMD EPYC).", "Together these used 160 vCPU-hours."]}}